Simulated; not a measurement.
{"formula": "Ca8Bi5At", "space_group": "I-4", "property": "relaxed structure and formation energy", "method": {"name": "r²SCAN+rVV10", "program": "dft", "known_error": "On compounds with a large volume per atom in our tests, it missed measured formation enthalpies by 0.06 eV per atom and volumes by 1.7% on average."}, "notes": ["A learned potential took the relaxation's first steps, and DFT finished it. No distortion of lower symmetry was looked for, except any that an order of spins or orbitals brings, so the crystal may be unstable against one.", "The values with spin–orbit coupling rest on a further run, with no atom moved. All the others leave it out. In our tests on four compounds of Pb, formation energies lay 0.12 eV per atom below measured enthalpies on average without the coupling, and 0.03 below with it.", "The hull is built from a list of measured and predicted phases of these elements, in the same method. Most of those were relaxed by a learned potential and then loosely by DFT, which in a few left the potential's cell as it was.", "A label such as Ca1 counts that element's sites, in the structure's order.", "Our list of phases has no other structure of this formula, so none was compared.", "Nearly all the compounds of At from which the hull is built are copies of like elements' compounds, so a missing competing phase is likelier than usual.", "Spin–orbit coupling, left out unless a result names it, is strong in At. In our r²SCAN tests it raised four astatides' formation energies by 0.2 eV per At atom, lowered KAtF₄'s by as much, and narrowed the astatides' gaps by up to 0.9 eV.", "Astatine has no stable isotope, so this crystal is radioactive.", "Its two gaps alone don't show whether spin–orbit coupling has inverted the bands.", "Without spin–orbit coupling, the gap in r²SCAN+rVV10 of a compound of Pb, Bi or Po can be far wider than the real one, as it is in PbTe and Bi₂Te₃.", "With spin–orbit coupling a gap in r²SCAN+rVV10 is usually too narrow, unless the bands are inverted, so it needn't be nearer the real one than the gap without."], "structure": {"cell": {"a": 9.665, "c": 9.644}, "sites": [["Ca", "8g", 0.0761, 0.1628, 0.3001], ["Ca", "8g", 0.0763, 0.3154, 0.931], ["Bi", "2a", 0, 0, 0], ["Bi", "8g", 0.1326, 0.2493, 0.616], ["At", "2c", 0, 0.5, 0.25]], "relaxed_in": "r²SCAN+rVV10", "before_relaxation": {"source": "a guess, made by putting other elements into another crystal's structure, with its cell estimated from like compounds, by learned potentials and a fit to DFT's volumes", "space_group": "I-4", "cell": {"a": 9.673, "c": 9.712}, "sites": [["Ca", "8g", 0.0752, 0.1631, 0.2993], ["Ca", "8g", 0.0775, 0.3154, 0.9308], ["Bi", "2a", 0, 0, 0], ["Bi", "8g", 0.1315, 0.25, 0.6156], ["At", "2c", 0, 0.5, 0.25]]}}, "values": {"formation_energy_eV_per_atom": -1.14, "energy_above_hull_meV_per_atom": 0, "band_gap_eV": 1.15, "gap_is_direct": true, "least_direct_gap_eV": 1.15, "density_g_per_cm3": 5.81, "volume_Å3_per_atom": 32.17, "magnetic_order": "none", "formation_energy_with_spin_orbit_eV_per_atom": -1.1, "band_gap_with_spin_orbit_eV": 0.68, "least_direct_gap_with_spin_orbit_eV": 0.68, "dimensions_of_bonding": 3, "is_polar": false, "nearest_neighbours_Å": {"Ca–Bi": 3.15, "Ca–At": 3.38}, "neighbours": {"Ca1": "5 Bi at 3.21 to 3.43 Å, 1 At at 3.38 Å and 4 Ca at 3.47 to 3.96 Å", "Ca2": "5 Bi at 3.15 to 3.53 Å, 4 Ca at 3.59 to 3.96 Å and 1 At at 3.63 Å", "Bi1": "8 Ca (4 at 3.21 and 4 at 3.38 Å)", "Bi2": "8 Ca at 3.15 to 3.53 Å", "At": "8 Ca (4 at 3.38 and 4 at 3.63 Å)"}, "lowest_mixture_of_other_formulas": [{"formula": "Ca3Bi2", "space_group": "Pnma", "share_of_atoms": 0.833, "formation_energy_eV_per_atom": -1.056, "structure_is_from": "our own calculations"}, {"formula": "Ca3BiAt3", "space_group": "I4_132", "share_of_atoms": 0.167, "formation_energy_eV_per_atom": -1.425, "structure_is_by_analogy": true}], "energy_above_that_mixture_meV_per_atom": -22}, "notes_on_the_results": {"notes": ["The formation energy is relative to fcc Ca, rhombohedral Bi and solid At₂ (a calculated form, as the solid has never been made).", "The relaxed crystal is itself among the listed phases, one built by analogy with a form of Ca₈Bi₅I.", "No moments survive from a start with parallel spins.", "The band gap is direct, at Γ."]}, "run_times": {"relaxation_and_ground_state": ["The learned potential PET-MAD, first guess at the structure, which DFT may not use (14 atoms): 19 s on 4 vCPUs (Intel Xeon).", "r²SCAN+rVV10 single point, 3 runs (14 atoms): from 36 s (16 k-points) to 2.6 min (3×3×3 k-mesh, spin-polarised) on 4 vCPUs (Intel Xeon), summing to 4.5 min.", "r²SCAN+rVV10 relaxation (14 atoms, 3×3×3 k-mesh, 6 steps): 65 s on 16 vCPUs (Intel Xeon).", "r²SCAN+rVV10 single point with band energies (14 atoms, 3×3×3 k-mesh, bands at 34 k-points): 37 s on 16 vCPUs (Intel Xeon).", "r²SCAN+rVV10 single point with band energies (14 atoms, 3×3×3 k-mesh, bands at 3 k-points): 59 s on 4 vCPUs (Intel Xeon).", "r²SCAN+rVV10+SOC single point with band energies, 2 runs (14 atoms, 16 k-points): 1.9 min (bands at 8 k-points) and 4.3 min (with a search for the band edges over many further k-points) on 16 vCPUs (Intel Xeon).", "Together these used 2.5 vCPU-hours."]}}